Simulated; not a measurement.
{"formula": "MgCrP2O7", "space_group": "P-1", "property": "band gap", "method": {"name": "HSE06, without phonons or spin–orbit coupling", "program": "dft", "known_error": "In our tests on 44 magnetic insulators of 3d metals, HSE06 missed the measured gap, mostly an edge of absorption, by 0.7 eV on average, and was usually too wide."}, "notes": ["Excitations within a partly filled d shell can absorb light far below this gap.", "Coordinates of k are in the reciprocal axes of the conventional cell.", "The remaining notes are on the crystal's structure and ground state.", "r²SCAN+U can choose the wrong magnetic order, or give one to a crystal that really has none."], "caution": "The crystal's structure or ground state is in some doubt; see the notes after the results.", "values": {"band_gap_eV": 4.31, "gap_type": "direct", "valence_top_at": "zone-boundary point k = (0.5, 0, 0.5)", "conduction_bottom_at": "zone-boundary point k = (0.5, 0, 0.5)", "least_direct_gap_eV": 4.31, "sizes_of_the_largest_moments_within_atomic_spheres_μB": {"Cr": 3.12}}, "structure": {"cell": {"a": 5.408, "b": 6.433, "c": 7.436, "alpha": 80.86, "beta": 87.14, "gamma": 71.9}, "sites": [["Mg", "2i", 0.1694, 0.3438, 0.3553], ["Cr", "2i", 0.2206, 0.8404, 0.823], ["P", "2i", 0.2765, 0.8005, 0.3805], ["P", "2i", 0.3171, 0.3139, 0.9094], ["O", "2i", 0.1046, 0.6528, 0.4301], ["O", "2i", 0.1174, 0.0436, 0.3239], ["O", "2i", 0.1464, 0.5436, 0.8257], ["O", "2i", 0.2013, 0.1346, 0.891], ["O", "2i", 0.3984, 0.3105, 0.1046], ["O", "2i", 0.411, 0.7251, 0.195], ["O", "2i", 0.4778, 0.7741, 0.5219]], "relaxed_in": "r²SCAN+U (U = 1 eV on Cr)", "starting_structure": "a calculated one from the Alexandria database"}, "ground_state": {"method": "r²SCAN+U", "program": "dft", "energy_above_hull_meV_per_atom": 11, "band_gap_eV": 2.48, "magnetic_order": "ferromagnetic", "kind_of_order_is_decided_in_this_method": false}, "notes_on_the_results": {"notes": ["Both edges belong to the majority spin.", "The remaining notes are on the crystal's structure and ground state.", "The magnetic order is undecided, since the lowest states are too close to rank with confidence.", "The gap depends on the order: in r²SCAN+U and on the same k-points, another state, with opposed spins and no net moment, has a gap that is 0.18 eV wider."]}, "run_times": {"this_property": ["HSE06 single point with band energies (22 atoms, 36 k-points, bands at 7 k-points, spin-polarised): 1.9 min on 16 vCPUs (Intel Xeon)."]}}